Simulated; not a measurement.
{"formula": "NiTi2S4", "space_group": "C2/m", "property": "surface energy and work function", "of": {"face": "(1 0 0)", "terminations": ["Ni, with 2 S at 1.38 Å beneath it as cut", "2 S, with Ti at 1.36 Å beneath it as cut"]}, "method": {"name": "r²SCAN on a slab", "program": "dft", "known_error": "In our r²SCAN tests on four faces of Fe and Ni, work functions were 0.25 to 1.0 eV too low, and Fe's mean surface energy matched measurement; other magnets' are untested."}, "notes": ["The slab was started in the crystal's magnetic order, and no other was tried at the face.", "The surface stress is rough: in our test on one face of a metal, it went from 0.8 to 1.9 N/m with the mesh and the thickness.", "The moments are sizes, for each element's outermost atoms, however deep those lie. Each is within a sphere whose radius is about 0.4 of its atom's shortest bond, so a change in that bond at the face changes the value by that alone.", "The cut breaks 14.9 Ni–S (2.36 to 2.41 Å) and 5.0 Ni–Ti (2.92 Å) bonds per nm², for the two new faces together.", "The slab's two sides differ, so its energy and stress are their means, and any pair of numbers is in the order of the terminations.", "The slab is bare and stoichiometric. A learned potential (PET-OMat) chose its cut and starting positions, from which r²SCAN relaxed it, with its middle held. A reconstruction may have been missed, and no other thickness was tried.", "The remaining notes are on the crystal's structure and ground state.", "The crystal lies 8 meV per atom above another structure of this formula, one built by analogy with a form of NiZr₂S₄, in space group Cm.", "A real form can lie above another if it is made at high pressure or temperature. DFT can also misrank two forms, as r²SCAN puts rutile above anatase, and hcp Co above bcc.", "Without a U, r²SCAN can turn an insulating sulfide or selenide with moments into a metal, as r²SCAN did GaV₄S₈ in our tests, though most such metals had no gap in HSE06 either.", "r²SCAN can give a metal moments that are too large, or that the real one lacks, and can choose the wrong order."], "values": {"mean_surface_energy_J_per_m2": 0.58, "work_function_eV": [4.06, 5.68], "mean_tensile_surface_stress_averaged_over_directions_N_per_m": -0.6, "outer_atoms_move_out_from_slab_middle_A": [{"Ni": -0.53}, {"S": -0.03}], "moment_within_spheres_of_topmost_atoms_μB": [{"Ni": 0.09, "Ti": 0.23}, {"Ni": 0.81, "Ti": 0.16}], "their_moment_within_spheres_in_the_crystal_μB": [{"Ni": 0.85, "Ti": 0.33}, {"Ni": 0.85, "Ti": 0.33}]}, "structure": {"cell": {"a": 12.758, "b": 3.412, "c": 5.901, "beta": 117.48}, "sites": [["Ni", "2a", 0, 0, 0], ["Ti", "4i", 0.2575, 0, 0.2642], ["S", "4i", 0.1201, 0, 0.447], ["S", "4i", 0.3757, 0, 0.0382]], "relaxed_in": "r²SCAN", "starting_structure": "a calculated one from the Materials Project", "slab": {"atoms": 14, "thickness_A": 11.3, "surface_cell": {"a": 3.41, "b": 5.9, "gamma": 90.0}}}, "ground_state": {"method": "r²SCAN", "program": "dft", "energy_above_hull_meV_per_atom": 8, "magnetic_order": "ferrimagnetic"}, "notes_on_the_results": {"notes": ["Another cut of this face gives 0.53 J/m²."]}, "run_times": {"this_property": ["The learned potential PET-OMat, first guess at the structure, which DFT may not use (7 atoms): 14 s on 4 vCPUs (AMD EPYC).", "The learned potential PET-OMat, screening and relaxations of candidate slabs, 3 runs (at most 96 atoms): from 32 s (1 face) to 3.5 min (16 faces) on 16 vCPUs, summing to 4.5 min.", "r²SCAN relaxation in a fixed cell, 4 runs (spin-polarised, cell with vacuum): from 31 s (14 atoms, 66 k-points, 6 steps) to 79 s (28 atoms, 42 k-points, 5 steps) on 16 vCPUs (AMD EPYC), summing to 3.6 min.", "r²SCAN single point, 8 runs (spin-polarised): from 43 s (14 atoms, 144 k-points, cell with vacuum) to 1.9 min (14 atoms, 960 k-points) on 16 vCPUs (AMD EPYC), summing to 8.7 min.", "Together these used 4.5 vCPU-hours.", "These runs were for 4 cuts of its faces together."]}}